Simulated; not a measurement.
{"formula": "CaSiN2", "space_group": "Pbca", "property": "relaxed structure and ground state", "method": {"name": "PBE", "program": "dft", "in_general": "The crystal is relaxed with density functional theory in a plane-wave PAW code, using PBE, a GGA functional, with spin. DFT starts from a learned potential's guess (PET-MAD or PET-OMat) where that lies near the starting structure, and from the starting structure too where the guess goes far. A few collinear magnetic orders are tried wherever a moment survives, and the relaxation keeps the starting symmetry unless such an order lowers it. All this is at 0 K, for perfectly ordered crystals, without zero-point energy, spin–orbit coupling, a Hubbard U or long-range dispersion forces."}, "values": {"volume_Å3_per_atom": 12.33, "density_g_per_cm3": 3.24, "formation_energy_eV_per_atom": -1.203, "band_gap_eV": 3.45, "least_direct_gap_eV": 3.45, "magnetic_order": "none"}, "structure": {"cell": {"a": 5.166, "b": 10.28, "c": 14.865}, "sites": [["Ca", "8c", 0.1529, 0.2264, 0.1879], ["Ca", "8c", 0.2399, 0.5069, 0.565], ["Si", "8c", 0.1845, 0.2299, 0.4374], ["Si", "8c", 0.2249, 0.5165, 0.812], ["N", "8c", 0.0972, 0.5233, 0.2154], ["N", "8c", 0.1488, 0.7247, 0.0364], ["N", "8c", 0.197, 0.5724, 0.4096], ["N", "8c", 0.2283, 0.1805, 0.838]], "relaxed_in": "PBE", "starting_structure": "a measured one from the Crystallography Open Database", "before_relaxation": {"space_group": "Pbca", "cell": {"a": 5.123, "b": 10.207, "c": 14.823}, "sites": [["Ca", "8c", 0.1538, 0.2259, 0.1876], ["Ca", "8c", 0.2414, 0.5097, 0.565], ["Si", "8c", 0.1828, 0.23, 0.4372], ["Si", "8c", 0.2265, 0.5166, 0.8121], ["N", "8c", 0.0949, 0.5226, 0.2155], ["N", "8c", 0.1495, 0.7239, 0.0354], ["N", "8c", 0.1972, 0.5732, 0.409], ["N", "8c", 0.2238, 0.1798, 0.8382]]}}, "measured": ["Measured at 150 K: a = 5.123 Å, b = 10.207 Å and c = 14.823 Å (Gál et al., Inorganic Chemistry, 2004; COD 4311197). The relaxed volume is 1.9% larger. In the measured cell, the relaxed fractional coordinates put every atom within 0.03 Å of its measured place."], "notes_on_the_results": {"notes": ["Relaxed CaSiN₂: space group Pbca, 64 atoms in the primitive cell, 12.33 Å³ per atom, 3.24 g/cm³", "Neighbours: Ca1 has 8 N (4 at 2.42 to 2.49 and 4 at 2.81 to 3.15 Å), 1 Ca at 3.05 Å and 2 Si at 3.05 and 3.13 Å [2 more N at 3.71 to 3.74 Å]. Ca2 has 6 N (4 at 2.41 to 2.49 and 2 at 2.83 to 3.04 Å), 1 Si at 3.00 Å and 1 Ca at 3.05 Å [2 more N at 3.33 to 3.43 Å]. Si1 and Si2 have 4 N at 1.75 to 1.78 Å [SiN₄ tetrahedron, angles 104 to 120°]. N1 and N3 have 2 Si at 1.75 to 1.78 Å (126 to 129° apart) and 4 Ca (2 at 2.41 to 2.49 and 2 at 2.81 to 3.09 Å). N2 and N4 have 2 Si at 1.75 to 1.77 Å (131 to 135° apart) and 3 Ca (2 at 2.42 to 2.49 and 1 at 2.83 to 3.15 Å). The shortest Si–Si distance is 3.15 Å.", "Formation energy: −1.203 eV per atom, from fcc Ca (space group Fm-3m), Si (space group Fd-3m) and N₂ molecules.", "Magnetism: no moments survive from a start with parallel spins.", "Band gap (PBE): 3.45 eV, direct, at Γ. The valence bands are as high at a point near k = (0.17, 0, 0), to within 0.01 eV. Here k is in the reciprocal axes of the conventional cell."]}, "run_times": {"this_calculation": ["The learned potential PET-MAD, first guess at the structure, which DFT may not use (64 atoms): 13 s on 4 vCPUs (Intel Xeon).", "PBE single point, 2 runs (64 atoms): 15 s (16 k-points, spin-polarised) and 18 s (48 k-points) on 16 vCPUs (AMD EPYC).", "PBE relaxation (64 atoms, 16 k-points, 6 steps): 24 s on 16 vCPUs (AMD EPYC).", "PBE single point with band energies, 2 runs (64 atoms, 16 k-points): 18 s (bands at 11 k-points) and 27 s (bands at 36 k-points) on 16 vCPUs (AMD EPYC).", "Together these used 28 vCPU-minutes."]}}